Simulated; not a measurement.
{"formula": "Na4LiV3O8", "space_group": "C2/m", "property": "relaxed structure and formation energy", "method": {"name": "r²SCAN+U (U = 1 eV on V)", "program": "dft", "known_error": "On oxides and halides with a U in our tests, it missed measured formation enthalpies by 0.03 eV per atom and volumes by 1% on average. Its competing phases and elements may have used any of our builds. Put on one zero, their energies agreed within 0.13 meV per atom in nine of ten, but about one magnetic run in fifty ended in another state."}, "notes": ["A learned potential took the relaxation's first steps, and DFT finished it. No distortion of lower symmetry was looked for, except any that an order of spins or orbitals brings, so the crystal may be unstable against one.", "The hull is built from a list of measured and predicted phases of these elements, in the same method. Most of those were relaxed by a learned potential and then loosely by DFT, which in a few left the potential's cell as it was.", "The energies of the metals with a U, and of O₂, F₂ and Cl₂, each have a shift that is fitted to measured formation enthalpies.", "A label such as Na1 counts that element's sites, in the structure's order.", "The formation energy is relative to bcc Na, bcc Li, V's fitted energy and O₂'s fitted energy.", "Our list of phases has no other structure of this formula, so none was compared.", "In our tests on oxides, the gap in r²SCAN with a U missed measured ones by 0.5 eV on average, and was about as often too wide as too narrow.", "r²SCAN+U can choose the wrong magnetic order, or give one to a crystal that really has none."], "caution": "Some of these results are doubtful; see the notes after them.", "structure": {"cell": {"a": 10.227, "b": 5.988, "c": 6.292, "beta": 122.78}, "sites": [["Na", "2a", 0, 0, 0], ["Na", "2b", 0, 0.5, 0], ["Na", "4e", 0.25, 0.25, 0], ["Li", "2c", 0, 0, 0.5], ["V", "2d", 0, 0.5, 0.5], ["V", "4f", 0.25, 0.25, 0.5], ["O", "4i", 0.2411, 0, 0.699], ["O", "4i", 0.2581, 0, 0.2909], ["O", "8j", 0.0298, 0.2621, 0.3062]], "relaxed_in": "r²SCAN+U (U = 1 eV on V)", "before_relaxation": {"source": "a calculated one from the Alexandria database", "space_group": "C2/m", "cell": {"a": 10.453, "b": 6.103, "c": 6.397, "beta": 122.97}, "sites": [["Na", "2a", 0, 0, 0], ["Na", "2b", 0, 0.5, 0], ["Na", "4e", 0.25, 0.25, 0], ["Li", "2c", 0, 0, 0.5], ["V", "2d", 0, 0.5, 0.5], ["V", "4f", 0.25, 0.25, 0.5], ["O", "4i", 0.2416, 0, 0.6985], ["O", "4i", 0.2578, 0, 0.2917], ["O", "8j", 0.0306, 0.262, 0.3069]]}}, "values": {"formation_energy_eV_per_atom": -2.298, "energy_above_hull_meV_per_atom": 55, "band_gap_eV": 0.83, "density_g_per_cm3": 3.89, "volume_Å3_per_atom": 10.12, "magnetic_order": "antiferromagnetic", "kind_of_order_is_decided_in_this_method": true, "net_moment_μB_per_formula_unit": 0.0, "dimensions_of_bonding": 3, "is_polar": false, "nearest_neighbours_Å": {"V–O": 1.89, "Li–O": 2.07, "Na–O": 2.25}, "neighbours": {"Na1": "6 O (2 at 2.25 and 4 at 2.37 Å) [NaO₆ octahedron, angles 76 to 104°]", "Na2": "6 O (2 at 2.27 and 4 at 2.28 Å) [NaO₆ octahedron, angles 75 to 105°]", "Na3": "6 O (2 at 2.33, 2 at 2.38 and 2 at 2.44 Å) [NaO₆ octahedron, angles 79 to 101°]", "Li": "6 O (2 at 2.07 and 4 at 2.11 Å) [LiO₆ octahedron, angles 82 to 98°]", "V1": "6 O (4 at 2.00 and 2 at 2.08 Å) [VO₆ octahedron, angles 82 to 98°]", "V2": "6 O (2 at 1.89, 2 at 1.98 and 2 at 2.02 Å) [VO₆ octahedron, angles 83 to 97°]", "O1 and O3": "2 V at 1.89 to 2.00 Å, 1 Li at 2.07 to 2.11 Å and 3 Na at 2.27 to 2.44 Å", "O2": "3 V (2 at 2.02 and 1 at 2.08 Å) and 3 Na (1 at 2.25 and 2 at 2.33 Å)"}, "shortest_distances_of_other_pairs_Å": {"Na–Na": 2.96, "Li–V": 2.96, "V–V": 2.96, "Na–Li": 3.15, "Na–V": 3.15}, "lowest_mixture_of_other_formulas": [{"formula": "NaVO2", "space_group": "R-3m", "share_of_atoms": 0.5, "formation_energy_eV_per_atom": -2.346, "structure_is_from": "the Materials Project"}, {"formula": "Na3VO4", "space_group": "Pmn2_1", "share_of_atoms": 0.25, "formation_energy_eV_per_atom": -2.288, "structure_is_from": "the Materials Project"}, {"formula": "NaLi2VO4", "space_group": "Pmn2_1", "share_of_atoms": 0.25, "formation_energy_eV_per_atom": -2.433, "structure_is_from": "our own calculations"}], "energy_above_that_mixture_meV_per_atom": 55}, "notes_on_the_results": {"notes": ["Through their 6 O, Na1 and Na3 each share edges with 6 Na, 2 Li and 4 V, and corners with 6 V. Through its 6 O, Na2 shares edges with 6 Na and 6 V, and corners with 6 Li. Through its 6 O, Li shares edges with 6 Na and 6 V, and corners with 6 Na. Through its 6 O, each V shares edges with 6 Na, 2 Li and 4 V, and corners with 6 Na.", "In its magnetic order, a distortion shifts atoms by up to 0.02 Å, which is averaged out in the structure that is given.", "Occupations of the d shells' natural orbitals, out of 1 for each spin, with U = 1 eV on V: V1, majority 0.96, 0.92, 0.29, 0.23, 0.17 and minority 0.24, 0.21, 0.12, 0.08 × 2; V2, majority 0.99, 0.38, 0.30, 0.23, 0.22 and minority 0.32, 0.28, 0.19, 0.16, 0.11.", "The electrons with a U may settle in several states, and this is the lowest that a search found in this cell.", "Whether the band gap is direct is left open, since the calculated cell, of 32 atoms, is nearly 8 copies of a smaller one, whose bands it folds together."]}, "run_times": {"relaxation_and_ground_state": ["The learned potential PET-OMat, first guess at the structure, which DFT may not use (16 atoms): 14 s on 4 vCPUs (AMD EPYC).", "r²SCAN+U single point, 3 runs (16 atoms): from 7 s (5×5×5 k-mesh, light settings) to 9 s (60 k-points, spin-polarised) on 4 vCPUs (AMD EPYC), summing to 25 s.", "r²SCAN+U single point, 17 runs (spin-polarised): from 4 s (16 atoms, 120 k-points, light settings) to 29 s (32 atoms, 64 k-points, light settings) on 16 vCPUs, summing to 2.9 min.", "r²SCAN+U search for the lowest filling of the orbitals, 2 runs (spin-polarised, light settings): 21 s (32 atoms, 8 k-points) and 41 s (16 atoms, 16 k-points) on 4 vCPUs (AMD EPYC).", "r²SCAN+U relaxation, 8 runs (spin-polarised): from 11 s (16 atoms, 252 k-points, 2 steps) to 62 s (32 atoms, 60 k-points, 10 steps) on 16 vCPUs, summing to 4.6 min.", "r²SCAN+U single point with band energies, 2 runs (32 atoms, 144 k-points, spin-polarised): 30 s (bands at 22 k-points) and 69 s (bands at 225 k-points) on 16 vCPUs (AMD EPYC).", "Together these used 2.6 vCPU-hours."]}}